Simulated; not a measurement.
{"formula": "WSi2", "space_group": "P6_222", "property": "point defect", "of": {"defect": "Ga on Si's site"}, "method": {"name": "HSE06 supercell at one k-point, with the atoms held where r²SCAN left them after a search in PBEsol, and corrected for its size", "program": "VASP 6.6.1, with our DFT code for the band gap and the permittivities, and pydefect 0.10.1 for the correction", "known_error": "Only two deep acceptors' levels were checked, which were 0.06 and 0.13 eV deeper than measured."}, "notes": ["Charges from +1 to −1 were calculated, in a supercell of 72 atoms whose images lie 10.3 Å apart. There, at one mean-value k-point, away from Γ, VASP relaxed six defect structures with PBEsol, and then, with r²SCAN, the best at each charge that the defect held. A relaxation stops, often at its first step in the second functional, once it is predicted to gain under 4 meV more in the first or 8 meV in the second, and that gain is counted. One that runs out of steps may have up to 50 meV left. The size correction (after Kumagai and Oba) uses a static permittivity of 48 to 52 by axis.", "Only the nearest neighbours are listed, so longer bonds may be left out.", "A shallow level's depth isn't the hybrid's own, since the model takes its mass and permittivity from the study in r²SCAN.", "The remaining notes are on the crystal's structure and ground state.", "A real form can lie above another if it is made at high pressure or temperature. DFT can also misrank two forms, as r²SCAN puts rutile above anatase, and hcp Co above bcc.", "In an intermetallic compound, boride, carbide or silicide of a transition metal, the gap in r²SCAN can be too wide as well as too narrow."], "caution": "Some of these results are doubtful; see the notes after them.", "structure": {"cell": {"a": 4.58, "c": 6.609}, "sites": [["W", "3c", 0.5, 0, 0], ["Si", "6i", 0.1636, 0.3272, 0]], "relaxed_in": "r²SCAN", "starting_structure": "a calculated one from the Materials Project"}, "values": {"host_band_gap_eV": 0.44, "stable_charges": [0, -1], "transition_levels": [{"charges": "0/-1", "above_valence_band_eV": 0.0, "below_conduction_band_eV": 0.44, "kind": "shallow acceptor"}]}, "ground_state": {"method": "r²SCAN", "program": "our DFT code", "energy_above_hull_meV_per_atom": 72, "magnetic_order": "none"}, "notes_on_the_results": {"notes": ["VASP then ran HSE06 on two of the defect's structures and on the perfect cell, with the atoms held. Those are the states that were stable in r²SCAN or might become so, and the hybrid hasn't tested any other charge. The valence-band top is the perfect cell's highest level, moved by r²SCAN's step from its k-point to the true top, and the gap of 0.4 eV is HSE06's by our DFT code. These values leave out spin–orbit coupling, which narrows the ground state's gap by 0.02 eV.", "As the Fermi level rises through the gap, the defect's charge goes from 0 to −1. (0/−1) is shallow: no deeper state of its hole was found, and a hydrogen-like model with a calculated band mass of 0.47 free-electron masses binds it by under 0.01 eV. No positive state was found to be stable in the gap.", "Counting from the valence-band top, the study from r²SCAN's energies, in the same gap, has (0/−1) shallow, under 0.01 eV from the valence-band top by a hydrogen-like model.", "At a charge of −1, it has 5 Si at 2.56 to 2.68 Å and 5 W at 2.61 to 2.72 Å, where Si had 5 Si at 2.56 to 2.67 Å and 5 W at 2.58 to 2.67 Å.", "In HSE06 some of the charge is in a band at a charge of 0, so that state is left out.", "These further numbers aren't settled. A state at a charge of 0 isn't counted, since some of the charge is in a band. If it is counted, then by HSE06's own states, at 0 and −1, (0/−1) lies 0.14 eV inside the valence band. The energy of so spread a hole depends on the cell. At its one k-point, the perfect crystal's highest filled level lies 0.35 eV below the valence-band top, and the hole gains up to 0.14 eV by exchange with itself.", "The remaining notes are on the crystal's structure and ground state.", "The crystal lies 72 meV per atom above another structure of this formula, a measured one (COD 1532195) in space group I4/mmm."]}, "run_times": {"this_property": ["Our DFT code, r²SCAN single point (9 atoms, 100 k-points): 5 s on 4 vCPUs (AMD EPYC).", "Our DFT code, HSE06 single point with band energies (9 atoms, 144 k-points, bands at 3 k-points): 39 s on 16 vCPUs (AMD EPYC).", "Our DFT code, r²SCAN single point with band energies (9 atoms, 245 k-points, bands at 4 k-points): 7 s on 4 vCPUs (AMD EPYC).", "Our DFT code, r²SCAN DFPT Γ-point phonons, permittivity and Born charges with their ground state (9 atoms, 245 k-points, 700-point k-mesh for the density and further k-points of its own for the field's response): 25 s on 16 vCPUs (AMD EPYC).", "pydefect, finite-size charge corrections, 6 runs: 2 s each on 4 vCPUs (Intel Xeon), summing to 12 s.", "Its runs, timed or not, include those on the perfect crystal, and the semilocal search for the defect's structures."]}}